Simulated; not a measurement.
{"film": "ScSi", "face": "ScSi(010)", "precursor": "Sc(acac)3", "co_reactants": ["SiH2Cl2"], "abbreviations": {"Hacac": "acetylacetone (enol), C5H8O2", "acac": "acetylacetonate, C5H7O2"}, "about": "A calculated cycle of thermal atomic layer deposition (ALD), in growth on one face of the film itself, so it says nothing of nucleation on another material. Its values are calculated, and use a measurement only where they say so. The precursor and the process may never have been tried, and volatility wasn't calculated. * marks an adsorbed species, (g) a gas and (s) a solid. Formulas show which atoms are joined, and no multiple bonds.", "caveat": "In rev-vdW-DF2's tests of this slab with Cl, CO and an adatom, a finer k-mesh than the energies' moved an energy of adsorption by up to 0.01 eV (0.6%), a wider cell (where the site was the same) by 0.007 eV (0.3%), and more held layers by 0.02 eV (1.1%), where the percentages are of those energies' mean size. Its low work function can bring the program's warning of density in the vacuum, but 7.5 Å more vacuum moved the energies of HN(CH₃)₂, CH₃ and Br by at most 0.001 eV (0.1% of their binding).", "series": ["Thermal ALD on ScSi(010) with SiH2Cl2, in which the metal's precursor changes", "Thermal ALD on ScSi(010) from Sc(acac)3, in which the co-reactant changes", "Thermal ALD from Sc(acac)3 and SiH2Cl2, in which the film or its face changes"], "conditions": "Sc(acac)3 at 10 Pa for 2 s, then SiH2Cl2 at 100 Pa for 10 s, each followed by 5 s in vacuum.", "method": {"slab": "The slab was cut from the crystal at rev-vdW-DF2's lattice (a = 3.975, b = 9.870, c = 3.658 Å), and is 7.6 Å thick, with its lowest 50% of atoms held and Sc and Si outermost. In rev-vdW-DF2 it had the lowest surface energy of 26 endings of 9 low-index faces that aren't polar, each in its smallest cell, at chemical potentials midway between those of the film's equilibria with its two neighbouring solids.", "dft": "Plane-wave PAW DFT in our DFT code. Each adsorbed fragment and each step was calculated alone on a slab about 11 to 14 Å wide. Learned potentials proposed poses and paths, and rev-vdW-DF2 gave the structures and the adsorbates' harmonic vibrations. r²SCAN+rVV10, optB88-vdW and RPBE are single points on those. optB88-vdW is close kin to rev-vdW-DF2, so their agreement shows little. RPBE has no dispersion, and can leave a molecule unbound on those structures, which acts as a false barrier to its landing, so its kinetics means little for bulky precursors.", "network": "The steps were listed by rule: the loss of each ligand, the scissions of small fragments, chosen transfers of H and of ligands, and the ways to volatile products. A step outside that list may be faster. A metal complex or silane that any of our cycles doses is taken only in the pose in which it lands, even where a step makes it on the face. Some have a form that is lower by 0.2 to about 2 eV, so such a step can be far too slow. A larger ligand breaks down only by the one or two routes that a rough search with the learned potential PET-MAD found easiest, and takes H in one order. That choice matters: for one Ru precursor, adding other cycles' carbon fragments cut the growth 7 to 600 times, and the precursor's own deposition thousands of times.", "rates": "Harmonic transition-state theory, on the adsorbates' own modes less a saddle's lowest, with those under 50 cm⁻¹ raised to that, and ideal gases with their full entropy. There's no tunnelling, and equivalent paths count once. Diffusion and a molecule's landing in its adsorbed state are assumed to have no barrier. An atom joins or leaves a solid, with no barrier, as a bare adatom. On a flat face a lone one usually lies well above the solid, so the last ligand may leave more easily at a real step or island. A metal atom can also do so with one of the face's O, as at a kink, and in a further run with one halogen. Either can give etching, which may or may not be real. Where DFT's layers of a compound film's own elements, or of Al or Zn, gather into islands, atoms also pass straight between those and the solids, which can speed etching as well as growth, though a step's values are a lone adatom's. Other atoms first have to leave theirs.", "simulation": "Our own mean-field rate equations, with 15 sites a nm² and nothing fitted to measurements, ran from the clean face for up to 100 cycles. Residues can go on building up for thousands, so even a growth that isn't marked as still changing may later fall, or stop. By-products never return, one with a metal, Si or B but no C or H leaves no faster than its vapour pressure in that functional allows (where it isn't also a reactant, and the calculated solids and 100 Pa of O2 can make it up; RPBE's is often many powers of ten above the others', and can give false etching), and the face keeps its structure. In a cycle, residues stay on top and block the face, and a solid that their chemical potentials favour is only noted. The precursor was also run by itself, on the steps that all its cycles on this face share, and once more with its metal's carbides, nitrides, oxides and phosphides free to grow and one atomic layer of the film within reach. Any carbon of its own can also become graphite, with no barrier, in a third such run, and in no other. In those three its own O, and its N except on a nitride, are crowded as its other fragments are. No other solid has a surface of its own, so the model can miss the growth of an oxide that ends a real window. The cycles ended sooner only where they repeated exactly, or were very slow to integrate. Any others are marked as still changing if their deposit varied by over 5% plus 0.005 atoms a nm² in the last 30, unless they swing. A swing's mean can depend on the time steps. The metal and each calculated compound of the film's two elements can grow, with no barrier to nucleation or to mixing, though a bare metal atom reaches a compound only through its pure solid, and one atomic layer of the earlier film can react in each cycle, or in the whole of a reactant's run by itself. Many windows rest on that depth. Si or B that nothing takes up stays adsorbed, so its dose limits itself by assumption. Bare foreign adatoms that are under 1e-20 a site name no solid, unless the face also holds islands of them, or bare carbon chains.", "crowding": "A fragment's binding weakens as in DFT's layers of it, or of one with the same two or more atoms other than H, and steeply beyond the densest, which a small cell can make too sharp for a large ligand. Any other, and NH3, is raised by the layer's spreading pressure times its van der Waals footprint, and if it's volatile by at most its binding. Any attraction in DFT's layers is left out, unless single atoms gather into islands. A gas with a calculated vapour pressure counts as volatile above 1e-4 Pa, a sharp switch that can itself start or stop the growth. Only this cycle's own layers lend their curves, so another cycle on this face may crowd the same fragment differently. A molecule that may lie on top of the layer takes almost no room, so one that evaporates slowly can pile up past a layer. A metal complex's saddle is raised as its reactants are, and any other by the mean of its two sides. There are no hydrogen bonds between unlike species, so NH3 and H2O are hindered too much. In 5678 of our rev-vdW-DF2 calculations of a fragment or a saddle in a layer of another, made after this rule was chosen, the mean rise was 0.52 eV, and 0.80 eV by this rule, whose mean error was 0.50 eV (77% of the rises' mean size). 40% of those layers were of O, CO, Cl or F, and 75% on pure metals. A full layer can jam, since a step's products need their whole size in it, which can give a false lack of growth. Growth can be very sensitive to those sizes: making one residue 7% smaller cut one cycle's a hundredfold, and giving fragments that differ only in H their own sizes, in place of one, moved some onsets by over 200 K, in several functionals alike. The model also assumes that H crowds only H, that bare metal atoms crowd only each other, that a co-reactant's own O, N, halogen, Si, B, Al or Zn species crowd only each other (but for O beside a halide or oxide precursor), and that all the rest crowd each other. In DFT's layers those groups do crowd each other. The assumption stands in for a real layer's defects and for reactions on top of it, so the groups' amounts can add up to more than a real face holds. One further run has a single group. Where a layer was calculated in two cells, and its lone fragment binds more strongly in the wider one than in the narrower, that gain is left out, as is any smaller repulsion."}, "checks_against_measurements": ["This model missed our pass mark against published processes (70% of each outcome right, and temperatures within 50 K, better than guessing their median and 75% in order). So did an earlier version, whose cases guided its changes. It ran at its own doses, on flat faces, and is fitted to no case, but wasn't built blind to any. Growth counted, self-limited or not, at any temperature that the paper tried, unless one foreign solid stayed favoured. The figures are rev-vdW-DF2's. Its new cases are too few for a pass. Of 6 processes that grew the metal, it grew it in 3, but all of those are just old cases with one more dose. In 6 that grew an oxide or a nitride, it grew no metal, but nothing else either. For 7 precursors, its temperatures of decomposition were a mean 219 K from the published ones (42% of the absolute temperature; +162 K with its sign), or 120 K (23%; +40 K) if their carbon can become graphite, against 85 K for guessing their median. Many of the published ones are only upper bounds, and one is disputed. On the old cases, which are no test of the changes, it grew the metal in 19 of the 24 that did (RPBE in 4, and rev-vdW-DF2 in 2 if every adsorbate crowds every other), and wrongly in 3 of the 11 that didn't. It was off by 78 K (16%; +58 K) in 18 lowest reported temperatures of growth, against 47 K for guessing, and by 267 K (50%; +255 K) in 8 of decomposition, or 126 K (24%; +37 K) with graphite, against 86 K. Temperatures outside 50 to 650 °C count as those ends, and without graphite 9 of the 15 precursors didn't decompose below 650 °C. Most of the processes that grew the metal burn the ligands of Ru, Rh or Ir, and none confirms the model's growth from a chloride, or of a silicide or an aluminide.", "The model also missed our pass mark on published processes for Co, Cu, Ni, Pt, W and four nitrides, with no silicide or aluminide among them. They were listed beforehand, but the model was then changed after runs on closely related cycles, and a few weren't calculated. In rev-vdW-DF2 it grew the metal in 13 of 15 that did (7 if every adsorbate crowds every other, and 4 in RPBE), though two of those were only a Cu precursor's own decomposition. The count stayed at 13 until more of nitrogen's steps were added, which made it 14, but that came after these results had been seen, so the gain is no test. It grew the metal in just 2 of 12 more that had been set aside as poorer tests. It grew a conducting nitride in 2 of 10 that did, and only from 450 °C. Of 28 that gave an oxide, another nitride or nothing, it wrongly grew the conductor in 11 (4 with that crowding), and nothing in 14. With O₂ or O₃ as the only co-reactant, all 12 processes of Co, Cu, Ni and W really gave oxides, but it gave the metal in 7. It was off by a mean 122 K (23% of the absolute temperature; +89 K with its sign) in 11 lowest reported temperatures of growth, most of all on the nitrides, against 79 K for guessing their median. In 11 temperatures of decomposition, many only bounds and none on Cu or Ni, it was off by 264 K (51%; +264 K), or 135 K (26%; +84 K) with graphite, against 66 K. Those figures count as 650 °C the 2 that didn't grow below that, and the 7 that didn't decompose (1 with graphite).", "Against the tabulated enthalpies of 26 whole reactions of 12 precursors (halides, carbonyls and RuO₄), for each molecule of precursor, the mean absolute error was 1.57 eV (47% of the mean size) in rev-vdW-DF2, 1.59 (47%) in r²SCAN+rVV10, 1.94 (57%) in optB88-vdW and 1.76 (52%) in RPBE. Every one was too far uphill in every method, so the methods' spread doesn't show this error. VASP repeated three of them in all but RPBE, and was a further 0.05 to 0.36 eV uphill (2% to 13% of the error). In rev-vdW-DF2, 93 differences between them of over 0.3 eV (5.1 on average) were 15% off, and 95% had the right sign. So rev-vdW-DF2 missed our pass mark (0.5 eV and 15%). For 3 that burn two precursors' ligands, the mean absolute error was 5.53 eV (8.9% of the mean size) in rev-vdW-DF2, 4.46 (7.1%) in r²SCAN+rVV10, 5.67 (9.1%) in optB88-vdW and 4.88 (7.8%) in RPBE. So rev-vdW-DF2 missed our pass mark (the same).", "Against 15 barriers of small molecules on Ru, Rh, Ir and NiAl, derived from measurements (three are those of functionals that match molecular beams, one of them RPBE), the mean absolute error was 0.41 eV (46% of the mean size) in rev-vdW-DF2, 0.50 (55%) in r²SCAN+rVV10, 0.35 (39%) in optB88-vdW and 0.16 (18%) in RPBE. On average rev-vdW-DF2 put the 7 from the gas 0.56 eV (77%) too low, the 5 splittings on the surface 0.29 eV (31%) too low and the 3 recombinations 0.28 eV (22%) too high. In rev-vdW-DF2, 29 differences between them of over 0.2 eV (0.87 on average) were 58% off, and 86% had the right sign. So rev-vdW-DF2 missed our pass mark (0.2 eV and 25%, with differences under 50% off and 85% right in sign). RPBE met it. Trends between faces are barely tested. No measured case had a halogen, a precursor or a large ligand, or was on Mo or a silicide.", "Against 9 binding energies of H, O and small molecules on Ru, Rh and Ir, derived from measurements, the mean absolute error was 0.33 eV (29% of the mean size) in rev-vdW-DF2, 0.49 (43%) in r²SCAN+rVV10, 0.33 (29%) in optB88-vdW and 0.29 (25%) in RPBE. In rev-vdW-DF2, all of them were too strong. RPBE's error is mostly that of NH₃ and two alkanes, which it binds too weakly or not at all. In rev-vdW-DF2, 7 differences between them of over 0.2 eV (0.61 on average) were 25% off, and 100% had the right sign. So rev-vdW-DF2 missed our pass mark (0.2 eV and 25%, with differences under 50% off and 85% right in sign). Trends between faces are barely tested. No measured case had a halogen, a precursor or a large ligand, or was on Mo or a compound."], "this_network": {"fragments": 105, "steps": {"with a saddle": 127, "with no saddle on their lowest proposed path": 6, "with an estimated top": 8, "dropped, since a fragment of theirs falls apart by itself": 4, "left out for want of a value": 3}, "layers": 16, "left_out": ["H2O* + Cl* → HCl* + OH*", "SiCl* + H* → HCl* + Si*", "SiHCl* → SiCl* + H*"]}, "how_steps_are_given": "Each functional's list is the reaction energy and the barrier (electronic, in eV), and log10 of the rate constant per second at 200, 300 and 400 °C. All are for the bare face, and count from reactants that lie apart, so crowding changes them. A rate is the constant times each reactant's coverage, and a landing's is for one site at its dose's pressure. The bonds and the prefactor are rev-vdW-DF2's, and the prefactor goes with the electronic barrier at 300 °C. The lists of fastest steps rank only scissions, chosen transfers and desorption, and not additions or most other reverse steps, which may be faster.", "cycle": {"simulation": "rev-vdW-DF2's at 400 °C", "outcome": "no growth of ScSi, with solid SiC favoured", "route": "A closed route for one unit of film, which doesn't run at any useful rate. It's pieced together from the commonest steps in any of that simulation's cycles, with a preference for taking up a co-reactant and for ordinary by-products.", "net": {"reaction": "Sc(acac)3(g) + SiH2Cl2(g) → ScSi(s) + 9/4 CH3C(O)CHCCH2(g) + 15/4 CO(g) + 15/4 H2(g) + 2 HCl(g)", "electronic energy, and free energy at 200, 300 and 400 °C with each gas at 1 bar, in eV": {"rev-vdW-DF2": [16.26, 7.99, 6.53, 5.07], "r²SCAN+rVV10": [17.61, 9.33, 7.87, 6.42], "optB88-vdW": [16.34, 8.07, 6.61, 5.15], "RPBE": [14.42, 6.14, 4.68, 3.23]}, "agreement": "The functionals agree on the sign at 300 °C, where they differ by up to 3.19 eV, or 50% of its mean size.", "by_other_methods": {"about": "Enthalpy at 298 K, partly from measurement. The gases and the solid's free atoms are in each method, in Gaussians, with rev-vdW-DF2's vibrations. The atoms condense by their elements' measured enthalpies of sublimation (CRC Handbook, 2000), and a compound forms from its elements in rev-vdW-DF2. It has no spin–orbit coupling, whose lowering of a heavy atom would put deposition further downhill. No rate or simulation uses it. Against the tabulated enthalpies of 12 reductions of gaseous halides and oxides by H₂, the mean absolute error was 0.46 eV (20% of the mean size) in ωB97M-V, 0.55 (23%) in ωB97M(2) and 0.35 (15%) in CCSD(T). So ωB97M-V missed our pass mark (0.5 eV and 15%). On the 26 reactions by which the slabs' methods were checked, the mean absolute error was 0.72 eV (21% of the mean size) in ωB97M-V, 0.85 (25%) in ωB97M(2) and 0.32 (9.4%) in CCSD(T). On the 3 that burn ligands, the mean absolute error was 1.68 eV (2.7% of the mean size) in ωB97M-V, 1.68 (2.7%) in ωB97M(2) and 0.32 (2.1%) in CCSD(T) (on the 1 that gave a value). No scored case had Rh or Ir.", "enthalpy_at_25_°C_eV": {"ωB97M-V": 14.41, "ωB97M(2)": 14.4}}}, "doses": [{"dose": "Sc(acac)3", "sum": "Sc(acac)3(g) + Si* → ScSi(s) + 3 CH2C(O)CHC(CH2)O* + 3 H2(g)", "steps": [{"step": "Sc(acac)3(g) → Sc(acac)3*", "rev-vdW-DF2": [-5.42, 0.0, 3.6, 3.6, 3.6], "r²SCAN+rVV10": [-5.61, 0.0, 3.6, 3.6, 3.6], "optB88-vdW": [-5.84, 0.0, 3.6, 3.6, 3.6], "RPBE": [-2.2, 0.0, 3.6, 3.6, 3.6]}, {"step": "Sc(acac)3* → Sc(CH3C(O)CHC(CH2)O)(acac)2* + H*", "rev-vdW-DF2": [-0.34, 0.74, 6.8, 7.9, 8.8], "r²SCAN+rVV10": [-0.44, 0.74, 6.8, 7.9, 8.8], "optB88-vdW": [-0.41, 0.76, 6.6, 7.7, 8.6], "RPBE": [-0.27, 0.88, 5.3, 6.7, 7.7], "bonds_at_the_saddle": "C–H 1.70 Å", "log10_prefactor": 14.5}, {"step": "Sc(CH3C(O)CHC(CH2)O)(acac)2* → Sc(acac)2* + CH3C(O)CHC(CH2)O*", "rev-vdW-DF2": [-0.99, 0.8, 4.4, 5.9, 6.9], "r²SCAN+rVV10": [-0.99, 0.96, 2.7, 4.5, 5.7], "optB88-vdW": [-0.93, 0.83, 4.1, 5.6, 6.7], "RPBE": [-1.01, 0.62, 6.3, 7.4, 8.2], "bonds_at_the_saddle": "Sc–O 4.12 Å", "log10_prefactor": 12.9}, {"step": "Sc(acac)2* → Sc(CH3C(O)CHC(CH2)O)(acac)* + H*", "rev-vdW-DF2": [-0.4, 0.81, 5.7, 7.0, 7.9], "r²SCAN+rVV10": [-0.47, 0.87, 5.1, 6.5, 7.5], "optB88-vdW": [-0.43, 0.82, 5.7, 7.0, 7.9], "RPBE": [-0.39, 0.89, 4.8, 6.3, 7.3], "bonds_at_the_saddle": "C–H 1.70 Å", "log10_prefactor": 14.1}, {"step": "Sc(CH3C(O)CHC(CH2)O)(acac)* → Sc(acac)* + CH3C(O)CHC(CH2)O*", "note": "Its top isn't a converged saddle, but is held where a learned potential's was.", "rev-vdW-DF2": [1.77, 2.2, -10.4, -6.4, -3.6], "r²SCAN+rVV10": [1.78, 2.45, -13.1, -8.6, -5.5], "optB88-vdW": [1.82, 2.2, -10.4, -6.4, -3.6], "RPBE": [1.51, 2.55, -14.2, -9.5, -6.2], "log10_prefactor": 12.9}, {"step": "Sc(acac)* → Sc(CH3C(O)CHC(CH2)O)* + H*", "rev-vdW-DF2": [0.2, 0.8, 5.5, 6.7, 7.6], "r²SCAN+rVV10": [0.3, 0.91, 4.3, 5.7, 6.8], "optB88-vdW": [0.1, 0.81, 5.4, 6.6, 7.5], "RPBE": [0.79, 0.98, 3.5, 5.1, 6.2], "bonds_at_the_saddle": "C–H 1.58 Å", "log10_prefactor": 13.8}, {"step": "Sc(CH3C(O)CHC(CH2)O)* → Sc* + CH3C(O)CHC(CH2)O*", "rev-vdW-DF2": [1.56, 1.9, -7.1, -3.5, -0.9], "r²SCAN+rVV10": [1.59, 1.96, -7.7, -4.0, -1.3], "optB88-vdW": [1.55, 1.86, -6.7, -3.1, -0.6], "RPBE": [1.14, 1.51, -2.9, 0.0, 2.0], "bonds_at_the_saddle": "Sc–O 4.19 Å", "log10_prefactor": 13.3}, {"step": "CH3C(O)CHC(CH2)O* → CH2C(O)CHC(CH2)O* + H*", "times": "3", "rev-vdW-DF2": [-0.09, 0.77, 5.9, 7.0, 7.8], "r²SCAN+rVV10": [-0.08, 0.84, 5.1, 6.4, 7.3], "optB88-vdW": [-0.13, 0.8, 5.6, 6.8, 7.6], "RPBE": [0.09, 1.03, 3.2, 4.8, 5.9], "bonds_at_the_saddle": "C–H 1.70 Å", "log10_prefactor": 13.8}, {"step": "2 H* → H2*", "times": "3", "rev-vdW-DF2": [0.55, 1.13, 2.1, 4.2, 5.7], "r²SCAN+rVV10": [0.62, 1.21, 1.3, 3.5, 5.1], "optB88-vdW": [0.6, 1.19, 1.5, 3.7, 5.2], "RPBE": [0.55, 1.19, 1.5, 3.7, 5.2], "bonds_at_the_saddle": "H–H 1.36 Å", "log10_prefactor": 14.1}, {"step": "H2* → H2(g)", "times": "3", "rev-vdW-DF2": [0.22, 0.22, 11.9, 12.1, 12.3], "r²SCAN+rVV10": [0.24, 0.24, 11.7, 11.9, 12.1], "optB88-vdW": [0.22, 0.22, 11.8, 12.1, 12.2], "RPBE": [0.05, 0.05, 13.0, 13.1, 13.1], "log10_prefactor": 14.0}, {"step": "Sc* → Sc(s)", "reaction_energy_eV": {"rev-vdW-DF2": -1.38, "r²SCAN+rVV10": -1.45, "optB88-vdW": -1.35, "RPBE": -1.39}}, {"step": "Sc(s) + Si* → ScSi(s)", "reaction_energy_eV": {"rev-vdW-DF2": -1.31, "r²SCAN+rVV10": -1.31, "optB88-vdW": -1.24, "RPBE": -1.1}}]}, {"dose": "SiH2Cl2", "sum": "3 CH2C(O)CHC(CH2)O* + SiH2Cl2(g) → 9/4 CH3C(O)CHCCH2(g) + 15/4 CO(g) + 3/4 H2(g) + 2 HCl(g) + Si*", "steps": [{"step": "CH2C(O)CHC(CH2)O* → CH2CCHC(CH2)O* + O*", "times": "3/4", "rev-vdW-DF2": [0.09, 1.64, -3.8, -0.9, 1.2], "r²SCAN+rVV10": [0.17, 1.86, -6.0, -2.8, -0.4], "optB88-vdW": [-0.01, 1.6, -3.2, -0.5, 1.5], "RPBE": [0.09, 1.86, -6.0, -2.7, -0.4], "bonds_at_the_saddle": "C–O 1.81 Å", "log10_prefactor": 13.6}, {"step": "CH2CCHC(CH2)O* → CH2C(O)CHCCH* + H*", "times": "3/4", "rev-vdW-DF2": [-0.01, 1.08, 2.5, 4.2, 5.5], "r²SCAN+rVV10": [0.04, 1.2, 1.1, 3.1, 4.5], "optB88-vdW": [0.06, 1.2, 1.1, 3.1, 4.5], "RPBE": [0.23, 1.35, -0.5, 1.8, 3.4], "bonds_at_the_saddle": "C–H 1.57 Å", "log10_prefactor": 13.7}, {"step": "CH2C(O)CHCCH* → CH2C(O)CHCC* + H*", "times": "3/4", "rev-vdW-DF2": [0.26, 1.1, 3.4, 5.2, 6.5], "r²SCAN+rVV10": [0.2, 1.13, 3.1, 5.0, 6.3], "optB88-vdW": [0.14, 1.01, 4.3, 5.9, 7.1], "RPBE": [0.19, 1.09, 3.5, 5.3, 6.5], "bonds_at_the_saddle": "C–H 1.78 Å", "log10_prefactor": 14.9}, {"step": "CH2C(O)CHCC* → CH2CCHCC* + O*", "times": "3/4", "rev-vdW-DF2": [0.0, 1.35, -0.5, 1.9, 3.6], "r²SCAN+rVV10": [0.09, 1.44, -1.4, 1.2, 3.0], "optB88-vdW": [-0.08, 1.39, -0.9, 1.6, 3.3], "RPBE": [-0.1, 1.56, -2.7, 0.1, 2.1], "bonds_at_the_saddle": "C–O 1.80 Å", "log10_prefactor": 13.8}, {"step": "CH2CCHCC* → CHCCHCC* + H*", "times": "3/4", "rev-vdW-DF2": [0.14, 1.05, 3.7, 5.4, 6.6], "r²SCAN+rVV10": [0.13, 1.13, 2.8, 4.6, 5.9], "optB88-vdW": [0.11, 1.0, 4.1, 5.7, 6.9], "RPBE": [0.18, 1.02, 4.0, 5.6, 6.8], "bonds_at_the_saddle": "C–H 1.74 Å", "log10_prefactor": 14.6}, {"step": "CHCCHCC* → CCCHCC* + H*", "times": "3/4", "rev-vdW-DF2": [0.07, 0.92, 4.6, 6.1, 7.2], "r²SCAN+rVV10": [0.06, 0.99, 3.8, 5.5, 6.6], "optB88-vdW": [0.01, 0.9, 4.8, 6.3, 7.3], "RPBE": [0.04, 0.96, 4.2, 5.7, 6.9], "bonds_at_the_saddle": "C–H 1.80 Å", "log10_prefactor": 14.2}, {"step": "SiH2Cl2(g) → SiH2Cl2*", "rev-vdW-DF2": [-2.33, 0.0, 4.9, 4.9, 4.8], "r²SCAN+rVV10": [-2.38, 0.0, 4.9, 4.9, 4.8], "optB88-vdW": [-2.46, 0.0, 4.9, 4.9, 4.8], "RPBE": [-1.57, 0.0, 4.9, 4.9, 4.8]}, {"step": "CCCHCC* → CHCC* + C2*", "times": "3/4", "rev-vdW-DF2": [-0.17, 1.14, 1.6, 3.6, 5.1], "r²SCAN+rVV10": [-0.28, 1.15, 1.6, 3.6, 5.1], "optB88-vdW": [-0.17, 1.2, 1.0, 3.1, 4.6], "RPBE": [-0.07, 1.33, -0.4, 2.0, 3.7], "bonds_at_the_saddle": "C–C 1.84 Å", "log10_prefactor": 13.7}, {"step": "SiH2Cl2* → SiH2* + 2 Cl*, with no saddle by assumption", "note": "Many starts of SiH2Cl2* fell apart as they relaxed on the learned potential PET-MAD, so the simulation lets it split and rejoin with no saddle, beside any path that has one. DFT didn't test that.", "reaction_energy_eV": {"rev-vdW-DF2": -1.95, "r²SCAN+rVV10": -2.11, "optB88-vdW": -1.93, "RPBE": -1.91}}, {"step": "CHCC* → C2* + CH*", "times": "3/4", "rev-vdW-DF2": [0.28, 1.37, -1.5, 1.0, 2.7], "r²SCAN+rVV10": [0.22, 1.41, -1.9, 0.6, 2.4], "optB88-vdW": [0.27, 1.41, -1.9, 0.6, 2.4], "RPBE": [0.32, 1.49, -2.7, -0.1, 1.8], "bonds_at_the_saddle": "C–C 2.10 Å", "log10_prefactor": 13.0}, {"step": "C2* → 2 C*", "times": "3/2", "rev-vdW-DF2": [1.3, 2.56, -14.0, -9.3, -6.0], "r²SCAN+rVV10": [1.4, 2.66, -15.1, -10.2, -6.8], "optB88-vdW": [1.31, 2.5, -13.4, -8.8, -5.6], "RPBE": [1.6, 2.55, -13.9, -9.2, -5.9], "bonds_at_the_saddle": "C–C 2.31 Å", "log10_prefactor": 13.2}, {"step": "SiH2* → SiH* + H*", "rev-vdW-DF2": [-0.46, 0.2, 11.2, 11.6, 11.8], "r²SCAN+rVV10": [-0.52, 0.22, 11.0, 11.4, 11.7], "optB88-vdW": [-0.5, 0.22, 11.1, 11.5, 11.7], "RPBE": [-0.5, 0.22, 11.0, 11.4, 11.7], "bonds_at_the_saddle": "Si–H 2.05 Å", "log10_prefactor": 13.3}, {"step": "SiH* → Si* + H*", "rev-vdW-DF2": [-0.17, 0.4, 9.0, 9.7, 10.2], "r²SCAN+rVV10": [-0.24, 0.42, 8.8, 9.5, 10.1], "optB88-vdW": [-0.21, 0.41, 8.9, 9.6, 10.1], "RPBE": [-0.25, 0.41, 8.9, 9.6, 10.2], "bonds_at_the_saddle": "Si–H 2.40 Å", "log10_prefactor": 13.2}, {"step": "CH* → C* + H*", "times": "3/4", "rev-vdW-DF2": [0.51, 1.23, 0.9, 3.0, 4.5], "r²SCAN+rVV10": [0.59, 1.33, -0.1, 2.2, 3.8], "optB88-vdW": [0.5, 1.21, 1.2, 3.2, 4.7], "RPBE": [0.7, 1.29, 0.3, 2.5, 4.1], "bonds_at_the_saddle": "C–H 1.84 Å", "log10_prefactor": 13.8}, {"step": "CH2C(O)CHC(CH2)O* + H* → CH3C(O)CHC(CH2)O*", "times": "9/4", "rev-vdW-DF2": [0.09, 0.86, 4.1, 5.6, 6.8], "r²SCAN+rVV10": [0.08, 0.93, 3.3, 5.0, 6.2], "optB88-vdW": [0.13, 0.93, 3.3, 5.0, 6.2], "RPBE": [-0.09, 0.94, 3.2, 4.9, 6.2], "bonds_at_the_saddle": "C–H 1.70 Å", "log10_prefactor": 13.2}, {"step": "CH3C(O)CHC(CH2)O* → CH3C(O)CHCCH2* + O*", "times": "9/4", "rev-vdW-DF2": [-0.09, 1.23, 0.2, 2.4, 3.9], "r²SCAN+rVV10": [0.0, 1.3, -0.6, 1.7, 3.4], "optB88-vdW": [-0.17, 1.28, -0.3, 1.9, 3.5], "RPBE": [-0.14, 1.56, -3.3, -0.5, 1.5], "bonds_at_the_saddle": "C–O 1.73 Å", "log10_prefactor": 13.2}, {"step": "CH3C(O)CHCCH2* → CH3C(O)CHCCH2(g)", "times": "9/4", "rev-vdW-DF2": [3.72, 3.72, -19.8, -13.1, -8.3], "r²SCAN+rVV10": [3.95, 3.95, -22.3, -15.1, -10.0], "optB88-vdW": [3.85, 3.85, -21.2, -14.2, -9.3], "RPBE": [2.54, 2.54, -7.3, -2.7, 0.5], "log10_prefactor": 19.6}, {"step": "Cl* + H* → HCl(g)", "times": "2", "note": "No minimum was found for HCl*, whose pieces stand for it.", "rev-vdW-DF2": [2.94, 2.94, -15.9, -10.5, -6.7], "r²SCAN+rVV10": [3.12, 3.12, -17.9, -12.1, -8.1], "optB88-vdW": [3.08, 3.08, -17.5, -11.8, -7.8], "RPBE": [2.57, 2.57, -12.0, -7.2, -3.9], "log10_prefactor": 15.3}, {"step": "C* + O* → CO*", "times": "15/4", "rev-vdW-DF2": [0.41, 1.06, 1.9, 3.9, 5.2], "r²SCAN+rVV10": [0.43, 1.08, 1.7, 3.7, 5.0], "optB88-vdW": [0.49, 1.05, 2.0, 3.9, 5.3], "RPBE": [0.2, 0.97, 2.8, 4.6, 5.9], "bonds_at_the_saddle": "C–O 1.99 Å", "log10_prefactor": 13.2}, {"step": "CO* → CO(g)", "times": "15/4", "rev-vdW-DF2": [1.67, 1.67, -1.0, 1.9, 4.0], "r²SCAN+rVV10": [1.74, 1.74, -1.8, 1.3, 3.5], "optB88-vdW": [1.69, 1.69, -1.3, 1.8, 3.9], "RPBE": [1.16, 1.16, 4.4, 6.4, 7.8], "log10_prefactor": 16.6}, {"step": "2 H* → H2*", "times": "3/4", "values": "as above"}, {"step": "H2* → H2(g)", "times": "3/4", "values": "as above"}]}]}, "competing_reactions": {"fastest_steps_of_each_reactant_and_ligand": {"Sc(acac)3*": [{"step": "Sc(acac)3* → Sc(CH3C(O)CHC(CH2)O)(acac)2* + H*", "values": "as above"}, {"step": "Sc(acac)3* → Sc(acac)2* + acac*", "rev-vdW-DF2": [-0.85, 0.88, 4.7, 6.4, 7.5], "r²SCAN+rVV10": [-0.88, 1.04, 3.1, 5.0, 6.4], "optB88-vdW": [-0.78, 0.9, 4.6, 6.2, 7.4], "RPBE": [-0.73, 0.71, 6.6, 7.9, 8.8], "bonds_at_the_saddle": "Sc–O 3.80 Å", "log10_prefactor": 14.1}, {"step": "Sc(acac)3* + H* → Sc(acac)2* + Hacac*", "rev-vdW-DF2": [-0.1, -14.8, -9.9, -6.4], "r²SCAN+rVV10": [-0.08, 2.81, -16.6, -11.3, -7.6], "optB88-vdW": [0.04, 2.78, -16.3, -11.1, -7.4], "RPBE": [0.09, 2.8, -16.5, -11.3, -7.6], "bonds_at_the_saddle": "Sc–O 4.11 Å, O–H 1.32 Å", "log10_prefactor": 13.4}, {"step": "Sc(acac)3* → Sc(acac)3(g)", "rev-vdW-DF2": [5.42, 5.42, -36.0, -25.8, -18.7], "r²SCAN+rVV10": [5.61, 5.61, -38.0, -27.4, -20.1], "optB88-vdW": [5.84, 5.84, -40.5, -29.5, -21.8], "RPBE": [2.2, 2.2, -1.7, 2.5, 5.4], "log10_prefactor": 21.8}], "SiH2Cl2*": [{"step": "SiH2Cl2* → SiH2* + 2 Cl*, with no saddle by assumption", "values": "as above"}, {"step": "SiH2Cl2* → SiH2Cl* + Cl*", "note": "Its lowest proposed path had no saddle. Any further barrier is the height of a pose on that path over the lowest one.", "rev-vdW-DF2": [-0.84, 0.0, 13.0, 13.1, 13.1], "r²SCAN+rVV10": [-0.85, 0.0, 13.0, 13.1, 13.1], "optB88-vdW": [-0.85, 0.0, 13.0, 13.1, 13.1], "RPBE": [-0.76, 0.0, 13.0, 13.1, 13.1], "log10_prefactor": 13.1}, {"step": "SiH2Cl2* → SiH* + 2 Cl* + H*", "note": "Its top is the highest of several saddles. No minimum was found for SiHCl2*, whose pieces stand for it.", "rev-vdW-DF2": [-2.41, -4.4, -1.4, 0.7], "r²SCAN+rVV10": [-2.63, 1.72, -5.4, -2.2, 0.1], "optB88-vdW": [-2.43, 1.68, -4.9, -1.8, 0.4], "RPBE": [-2.41, -4.4, -1.4, 0.7], "bonds_at_the_saddle": "Si–H 1.49 Å", "log10_prefactor": 12.9}, {"step": "SiH2Cl2* → SiH2Cl2(g)", "rev-vdW-DF2": [2.33, 2.33, -8.4, -4.3, -1.3], "r²SCAN+rVV10": [2.38, 2.38, -8.9, -4.7, -1.7], "optB88-vdW": [2.46, 2.46, -9.8, -5.4, -2.3], "RPBE": [1.57, 1.57, -0.3, 2.5, 4.4], "log10_prefactor": 16.2}], "acac*": [{"step": "acac* → CH3C(O)CHC(CH2)O* + H*", "rev-vdW-DF2": [-0.48, 0.62, 7.4, 8.3, 9.0], "r²SCAN+rVV10": [-0.55, 0.7, 6.5, 7.6, 8.4], "optB88-vdW": [-0.56, 0.6, 7.6, 8.5, 9.1], "RPBE": [-0.55, 0.67, 6.8, 7.8, 8.6], "bonds_at_the_saddle": "C–H 1.61 Å", "log10_prefactor": 13.7}]}, "the_precursor_alone": {"about": "One dose and purge of the precursor on the clean face at 400 °C, in rev-vdW-DF2's simulation.", "gases_given_off_less_taken_up_per_nm2": {"H2(g)": 1.6, "Sc(acac)3(g)": -1.0}, "left_on_each_nm2": {"Sc(CH3C(O)CHC(CH2)O)(acac)*": 1.0, "CH2C(O)CHC(CH2)O*": 1.0}, "one_of_its_routes": "Sc(acac)3(g) → Sc(CH3C(O)CHC(CH2)O)(acac)* + CH2C(O)CHC(CH2)O* + 3/2 H2(g)", "steps": [{"step": "Sc(acac)3(g) → Sc(acac)3*", "values": "as above"}, {"step": "Sc(acac)3* → Sc(CH3C(O)CHC(CH2)O)(acac)2* + H*", "values": "as above"}, {"step": "Sc(CH3C(O)CHC(CH2)O)(acac)2* → Sc(acac)2* + CH3C(O)CHC(CH2)O*", "values": "as above"}, {"step": "Sc(acac)2* → Sc(CH3C(O)CHC(CH2)O)(acac)* + H*", "values": "as above"}, {"step": "CH3C(O)CHC(CH2)O* → CH2C(O)CHC(CH2)O* + H*", "values": "as above"}, {"step": "2 H* → H2*", "times": "3/2", "values": "as above"}, {"step": "H2* → H2(g)", "times": "3/2", "values": "as above"}]}, "by_thermodynamics": {"about": "Each reactant's most favourable overall reaction by itself or with the film, whatever its rate, among the calculated solids and this network's gases, by rev-vdW-DF2's free energy at 300 °C.", "Sc(acac)3": {"reaction": "27/2 ScSi(s) + Sc(acac)3(g) → 2 Sc2O3(s) + 21/2 ScH2(s) + 27/2 SiC(s) + 3/2 C(s)", "electronic energy, and free energy at 200, 300 and 400 °C with each gas at 1 bar, in eV": {"rev-vdW-DF2": [-24.9, -23.74, -23.03, -22.34], "r²SCAN+rVV10": [-27.72, -26.56, -25.86, -25.16], "optB88-vdW": [-27.28, -26.12, -25.41, -24.72], "RPBE": [-14.41, -13.25, -12.54, -11.85]}, "agreement": "The functionals agree on the sign at 300 °C, where they differ by up to 13.32 eV, or 61% of its mean size."}, "SiH2Cl2": {"reaction": "2/3 ScSi(s) + SiH2Cl2(g) → 2/3 ScCl3(s) + 5/3 Si(s) + H2(g)", "electronic energy, and free energy at 200, 300 and 400 °C with each gas at 1 bar, in eV": {"rev-vdW-DF2": [-1.97, -1.72, -1.66, -1.61], "r²SCAN+rVV10": [-2.1, -1.84, -1.78, -1.73], "optB88-vdW": [-2.21, -1.95, -1.89, -1.84], "RPBE": [-1.2, -0.94, -0.89, -0.84]}, "agreement": "The functionals agree on the sign at 300 °C, where they differ by up to 1.00 eV, or 64% of its mean size."}}, "decomposition_in_the_gas": {"method": "Single points in Gaussian bases in our DFT code, on PBE0-D3(BJ) structures, for the single steps that a search with the learned potential OrbMol-v2 found likeliest. Saddles have transition-state theory's rates, and bonds that break without one a ceiling, from rejoining at every collision. The rates are for 10 Pa of the vapour in 100 Pa of N2, and are forward ones alone, so less is lost where the products rejoin. Surfaces, chains and routes of several steps aren't counted, and can be far faster. Against 5 measured rates of silanes' and aluminium alkyls' eliminations at high pressure, the rates were off by a mean factor of 18.1 in ωB97M-V, 19.8 in PBE0-D3(BJ) and 86.0 in r²SCAN-D4. As free-energy barriers, in ωB97M-V, 8 differences between them of over 0.2 eV (0.68 on average) were 29% off, and 100% had the right sign. So ωB97M-V missed our pass mark (tenfold, with differences under 50% off and 85% right in sign). No transition metal's rate was checked, nor the slowing at low pressure. These rates aren't in the simulation.", "Sc(acac)3": {"fastest_at_400_°C": "Sc(acac)3 → Sc(CH3C(O)CHC(CH2)O)(acac) + Hacac", "log10 of a ceiling on the calculated channels' forward rate per second at 200, 300 and 400 °C": {"ωB97M-V": [-12.7, -7.0, -3.0], "PBE0-D3(BJ)": [-10.7, -5.3, -1.6], "r²SCAN-D4": [-11.4, -6.0, -2.1], "ωB97M(2)": [-13.0, -7.3, -3.2]}}, "SiH2Cl2": {"fastest_at_400_°C": "SiH2Cl2 → SiHCl + HCl", "log10 of the calculated channels' forward rate per second at 200, 300 and 400 °C": {"ωB97M-V": [-18.9, -13.3, -9.4], "PBE0-D3(BJ)": [-17.4, -12.1, -8.4], "r²SCAN-D4": [-18.2, -12.7, -8.9], "ωB97M(2)": [-19.7, -14.0, -10.0], "CCSD(T)": [-19.3, -13.6, -9.7]}}}}, "simulated_growth": {"about": "Simulated every 25 °C. Growth is the metal's atoms a nm² in the last cycle, and counts from 0.15. It's unlimited, as in chemical vapour deposition, if it's over 30 or if a dose of the precursor by itself still deposits over a quarter as much after 200 to 1,900 s of it, on the shared steps, which lack any traps or routes that this cycle's add. That deposit may then still be changing, by tenfold or more. What one reactant deposits otherwise is named at about that share, and etching is a net loss of the metal. Such rates assume an endless supply of gas. Self-limited growth needn't be saturated, since the cycle may clear the residues that stop a reactant by itself. A window is where growth is self-limited, the metal's share of the deposit is within 9 at.% of the film's, the precursor doesn't go on depositing with its residues, and no foreign solid is named. One is named only if it's favoured at the end of every dose (in unlimited growth, of the precursor's), among the elements and the incomplete set of compounds, nearly all binary, that were calculated. The face also has to hold over one atom a nm² of each of its foreign elements, even if only in whole ligands, so a solid may be favoured within a window too. Of several, the one that gains most for each of its atoms is named, though another may be more stable. All four functionals put every checked deposition from a halide, a carbonyl or RuO4 too far uphill, by about half of its enthalpy's mean size, so a lack of growth, or etching, may be false even where they agree.", "doubt": "As the precursor lands, a ligand already lets go of much of its hold on the metal, so its binding includes that, and its first barriers aren't those of the whole molecule. Whether a search finds such a form is partly chance, and can make similar precursors' binding differ by over 2 eV. The precursor's carbon has no sink in the model's main runs, so any that stays shuts the face, and limits the growth by assumption. A lack of deposition by the precursor alone, or a window's upper end, is therefore no sign that it's stable. In the other limit, if its carbon can also become graphite with no barrier, which may be too easy, the precursor alone still stops up to 650 °C in rev-vdW-DF2. Other residues, or fragments that don't reach bare C, can still shut the face, so that is no sign of stability either.", "rev-vdW-DF2": {"outcomes": {"50 °C": "no growth of ScSi, with solid Sc2O3 favoured", "75 to 250 °C": "no growth of ScSi, with solid SiC favoured", "275 to 375 °C": "no growth of ScSi, with solid C favoured", "400 to 650 °C": "no growth of ScSi, with solid SiC favoured"}, "°C": [100, 150, 200, 250, 300, 350, 400], "Sc in a cycle": [0, 0, 0, 0, 0, 0, 0], "Si in a cycle": [0, 0, 0, 0, 0, 0, 0], "Sc from the precursor alone, with no sink for its carbon": [0, 0, 0, 0, 0, 0, 0], "Sc from the precursor alone, if its residues can form solids, and its carbon graphite, with no barrier": [0, 0, 0, 0, 0, 0, 0], "C left in broken ligands by its first dose": [10, 10, 10, 10, 10, 10, 10], "at_400_°C_where_the_cycles_give_no_growth": {"left_on_each_nm2": {"Si*": 18, "Sc(CH3C(O)CHC(CH2)O)(acac)*": 1.0, "O*": 1.0, "CCCC*": 0.96}, "most_limiting_step": "Sc(CH3C(O)CHC(CH2)O)* → Sc* + CH3C(O)CHC(CH2)O*, in the dose and purge of SiH2Cl2. Its barrier on the bare face is 1.90 eV. Made ten times faster both ways, it raises the growth a few cycles later from 3.4e-06 to 3.2e-05, the most of 27 tried that pile up no residue. Over the last 20 of 200 more cycles the mean growth is 0.001 with that haste, and 0.00047 without. It makes a bare adatom, which real growth may not need."}}, "r²SCAN+rVV10": {"outcomes": {"50 °C": "no growth of ScSi, with solid Sc2O3 favoured", "75 to 650 °C": "no growth of ScSi, with solid SiC favoured"}, "°C": [100, 150, 200, 250, 300, 350, 400], "Sc in a cycle": [0, 0, 0, 0, 0, 0, 0], "Si in a cycle": [0, 0, 0, 0, 0, 0, 0], "Sc from the precursor alone, with no sink for its carbon": [0, 0, 0, 0, 0, 0, 0], "Sc from the precursor alone, if its residues can form solids, and its carbon graphite, with no barrier": [0, 0, 0, 0, 0, 0, 0], "C left in broken ligands by its first dose": [10, 10, 10, 10, 10, 10, 10], "at_400_°C_where_the_cycles_give_no_growth": {"left_on_each_nm2": {"Si*": 17, "Sc(CH3C(O)CHC(CH2)O)(acac)*": 1.0, "CH2C(O)CHC(CH2)O*": 0.96, "O*": 0.089}}}, "optB88-vdW": {"outcomes": {"50 °C": "no growth of ScSi, with solid Sc2O3 favoured", "75 to 275 °C": "no growth of ScSi, with solid SiC favoured", "300 to 350 °C": "no growth of ScSi, with solid C favoured", "375 to 650 °C": "no growth of ScSi, with solid SiC favoured"}, "°C": [100, 150, 200, 250, 300, 350, 400], "Sc in a cycle": [0, 0, 0, 0, 0, 0, 0], "Si in a cycle": [0, 0, 0, 0, 0, 0, 0], "Sc from the precursor alone, with no sink for its carbon": [0, 0, 0, 0, 0, 0, 0], "Sc from the precursor alone, if its residues can form solids, and its carbon graphite, with no barrier": [0, 0, 0, 0, 0, 0, 0], "C left in broken ligands by its first dose": [10, 10, 10, 10, 10, 10, 10], "at_400_°C_where_the_cycles_give_no_growth": {"left_on_each_nm2": {"Si*": 17, "Sc(CH3C(O)CHC(CH2)O)(acac)*": 1.0, "O*": 0.62, "CCCC*": 0.59}, "most_limiting_step": "2 H* → H2*, in the dose and purge of SiH2Cl2. Its barrier on the bare face is 1.19 eV. Made ten times faster both ways, it raises the growth a few cycles later from 1.6e-08 to 1.2e-07, the most of 37 tried that pile up no residue. Over the last 20 of 200 more cycles the mean growth is 2.9e-07 with that haste, and 4.8e-08 without."}}, "RPBE": {"outcomes": {"50 °C": "no growth of ScSi", "75 to 250 °C": "no growth of ScSi, with solid SiC favoured", "275 to 325 °C": "no growth of ScSi, with solid C favoured", "350 to 650 °C": "no growth of ScSi, with solid SiC favoured"}, "°C": [100, 150, 200, 250, 300, 350, 400], "Sc in a cycle": [0, 0, 0, 0, 0, 0, 0], "Si in a cycle": [0, 0, 0, 0, 0, 0, 0], "Sc from the precursor alone, with no sink for its carbon": [0, 0, 0, 0, 0, 0, 0], "Sc from the precursor alone, if its residues can form solids, and its carbon graphite, with no barrier": [0, 0, 0, 0, 0, 0, 0], "still_changing_in_the_last_cycle": "550 °C", "C left in broken ligands by its first dose": [10, 10, 10, 10, 10, 9.9, 9.3], "at_400_°C_where_the_cycles_give_no_growth": {"left_on_each_nm2": {"Si*": 16, "O*": 1.2, "Sc(CH3C(O)CHC(CH2)O)(acac)*": 1.0, "CCCC*": 0.9}, "most_limiting_step": "Sc(CH3C(O)CHC(CH2)O)(acac)* → Sc(acac)* + CH3C(O)CHC(CH2)O*, in the dose and purge of SiH2Cl2. Its barrier on the bare face is 2.55 eV. Made ten times faster both ways, it raises the growth a few cycles later from 1.3e-05 to 0.00013, the most of 1 tried that pile up no residue. Over the last 20 of 200 more cycles the mean growth is 0.00013 with that haste, and 1.3e-05 without."}}, "rev-vdW-DF2, if every adsorbate crowds every other": {"50 to 75 °C": "no growth of ScSi, with solid Sc2O3 favoured", "100 to 125 °C": "no growth of ScSi, with solid SiC favoured", "150 °C": "no growth of ScSi, with solid C favoured", "175 to 225 °C": "no growth of ScSi, with solid SiC favoured", "250 to 275 °C": "no growth of ScSi, with solid C favoured", "300 to 575 °C": "no growth of ScSi, with solid SiC favoured", "600 to 650 °C": "no growth of ScSi, with solid C favoured"}, "rev-vdW-DF2, if a metal atom can join or leave the film with one halogen, as at a kink": {"50 °C": "no growth of ScSi, with solid Sc2O3 favoured", "75 to 250 °C": "no growth of ScSi, with solid SiC favoured", "275 to 375 °C": "no growth of ScSi, with solid C favoured", "400 to 650 °C": "no growth of ScSi, with solid SiC favoured"}}, "one_simulated_cycle": {"about": "Cycle 100 of rev-vdW-DF2's simulation at 400 °C, on each nm². Only the largest amounts are given.", "doses": [{"dose": "Sc(acac)3", "gases_given_off_less_taken_up": {}, "left_after_its_purge": {"Si*": 18, "Sc(CH3C(O)CHC(CH2)O)(acac)*": 1.0, "O*": 1.0, "CCCC*": 0.96}, "change_in_solids": {}}, {"dose": "SiH2Cl2", "gases_given_off_less_taken_up": {}, "left_after_its_purge": {"Si*": 18, "Sc(CH3C(O)CHC(CH2)O)(acac)*": 1.0, "O*": 1.0, "CCCC*": 0.96}, "change_in_solids": {}}]}, "simulated_window_up_to_400_°C": {"rev-vdW-DF2": "none", "r²SCAN+rVV10": "none", "optB88-vdW": "none", "RPBE": "none", "agreement": "No functional has one.", "rev-vdW-DF2, if every adsorbate crowds every other": "none", "rev-vdW-DF2, if the steps whose tops weren't found have no barrier": "none", "rev-vdW-DF2, if a metal atom can join or leave the film with one halogen, as at a kink": "none"}}